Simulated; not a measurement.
{"formula": "C15H9Cl2NO3", "space_group": "P-1", "property": "spin–orbit splittings at the band edges", "method": {"name": "r²SCAN with spin–orbit coupling", "program": "dft", "known_error": "In our tests on 11 semiconductors with no atom heavier than tellurium, r²SCAN's split-off energies were typically 5% under the measured ones (in Carrier and Wei, arXiv:cond-mat/0403409), while its gaps are usually too narrow, and its spin splittings have had only one test against measurement (Sakano et al., arXiv:1205.3005)."}, "notes": ["The bands, and so the gap, were made self-consistent with spin–orbit coupling, with no atom moved.", "The crystal has an inversion, which with time reversal keeps every level twofold, so no band's spins are split.", "Coordinates of k are in the reciprocal axes of the conventional cell.", "The remaining notes are on the crystal's structure and ground state.", "In a crystal of molecules, the gap in r²SCAN+rVV10 was typically 35 to 45% narrower than by G₀W₀ in our tests."], "values": {"r²SCAN_gap_without_the_coupling_eV": 2.02, "r²SCAN_gap_with_the_coupling_eV": 2.02, "valence_top_at": "zone-boundary point k = (0, 0.5, 0)", "conduction_bottom_at": "zone-boundary point k = (0.5, 0, 0.5)", "valence_spin_splitting_meV": 0, "valence_spin_splitting_coefficient_α_eV_Å": 0, "conduction_spin_splitting_meV": 0, "conduction_spin_splitting_coefficient_α_eV_Å": 0}, "structure": {"cell": {"a": 7.09, "b": 8.595, "c": 11.556, "alpha": 89.66, "beta": 79.87, "gamma": 66.51}, "sites": [["C", "2i", 0.1353, 0.0084, 0.1548], ["C", "2i", 0.1442, 0.0237, 0.2734], ["C", "2i", 0.168, 0.852, 0.1054], ["C", "2i", 0.1829, 0.8861, 0.3428], ["C", "2i", 0.21, 0.7074, 0.1709], ["C", "2i", 0.2158, 0.7301, 0.2908], ["C", "2i", 0.2517, 0.5424, 0.1185], ["C", "2i", 0.2505, 0.5014, 0.0062], ["C", "2i", 0.2727, 0.3164, 0.647], ["C", "2i", 0.272, 0.3767, 0.7585], ["C", "2i", 0.302, 0.1489, 0.626], ["C", "2i", 0.3045, 0.2683, 0.8505], ["C", "2i", 0.3095, 0.3215, 0.9723], ["C", "2i", 0.3303, 0.0436, 0.7191], ["C", "2i", 0.3348, 0.0992, 0.8302], ["H", "2i", 0.1103, 0.1168, 0.1025], ["H", "2i", 0.1682, 0.8392, 0.0121], ["H", "2i", 0.1925, 0.8974, 0.4346], ["H", "2i", 0.2124, 0.5949, 0.9413], ["H", "2i", 0.2508, 0.5078, 0.7714], ["H", "2i", 0.2503, 0.4009, 0.5761], ["H", "2i", 0.2935, 0.4374, 0.1751], ["H", "2i", 0.3006, 0.101, 0.5401], ["H", "2i", 0.366, 0.0131, 0.8999], ["O", "2i", 0.3415, 0.7861, 0.7852], ["O", "2i", 0.3623, 0.2122, 0.043], ["O", "2i", 0.3746, 0.8146, 0.5973], ["N", "2i", 0.3514, 0.8689, 0.6992], ["Cl", "2i", 0.1101, 0.218, 0.3355], ["Cl", "2i", 0.2729, 0.5606, 0.3791]], "relaxed_in": "r²SCAN+rVV10", "starting_structure": "a measured one from the Crystallography Open Database"}, "ground_state": {"method": "r²SCAN+rVV10", "program": "dft", "energy_above_hull_meV_per_atom": 398, "magnetic_order": "none"}, "notes_on_the_results": {"notes": ["Without the coupling, neither edge is a threefold level that lies clear of the other bands, so no split-off energy is given."]}, "run_times": {"this_property": ["r²SCAN single point, 2 runs (60 atoms): 13 s (18 k-points) and 45 s (80 k-points) on 16 vCPUs (Intel Xeon).", "r²SCAN single point with band energies, 3 runs (60 atoms, 18 k-points): from 16 s (bands at 15 k-points) to 37 s (bands at 95 k-points) on 16 vCPUs (Intel Xeon), summing to 77 s.", "r²SCAN+SOC single point with band energies (60 atoms, 18 k-points, with a search for the band edges over many further k-points): 65 s on 16 vCPUs (Intel Xeon).", "Together these used 53 vCPU-minutes."]}}